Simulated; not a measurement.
{"fragment": "Al(N(CH3)2)3", "formula": "AlC6H18N3", "covered_by": "iPr-amd*, 2 in the cell, or 1.1 a nm²", "abbreviations": {"iPr-amd": "N,N'-diisopropylacetamidinate, C8H17N2"}, "face": "θ-CuAl₂(001)", "about": "Part of a network of reactions for the thermal atomic layer deposition of CuAl2 on itself. The slab was cut from the crystal at rev-vdW-DF2's lattice (a = 6.044, c = 4.870 Å), and is 7.1 Å thick, with its lowest 55% of atoms held and Al outermost. In rev-vdW-DF2 it had the lowest surface energy of 29 endings of 9 low-index faces that aren't polar, each in its smallest cell, at chemical potentials midway between those of the film's equilibria with its two neighbouring solids. In rev-vdW-DF2's tests of this slab with Cl, CO and an adatom, a finer k-mesh than the energies' moved an energy of adsorption by up to 0.07 eV (5.8%), a wider cell (where the site was the same) by 0.02 eV (1.8%), and more held layers by 0.10 eV (8.0%), where the percentages are of those energies' mean size. The film is taken to be this form of the crystal, though it may grow in another, or be amorphous.", "method": "Plane-wave PAW DFT in our DFT code. rev-vdW-DF2 made the structures and vibrations, from starts that learned potentials proposed, and r²SCAN+rVV10, optB88-vdW and RPBE are single points on those structures. optB88-vdW is close kin to rev-vdW-DF2, so their agreement shows little. RPBE has no dispersion, so it binds large fragments too weakly, to the slab and to each other. A star marks what is adsorbed. Energies are electronic, with no zero-point energy unless they say so. PET-MAD ran with D3 dispersion. The slab is Al80Cu30, with its lowest 60 atoms held, in a cell of 1.83 nm² by 25 Å, with a dipole correction. Its k-mesh is 2×2 shifted for structures and 3×3 for energies, which are extrapolated from a Gaussian smearing of 0.2 eV. Each energy had a search for lower electronic states. rev-vdW-DF2's also tested for a magnet, and the other methods have spin only where it found one. In a bond or a structure the slab's atoms are marked (s) and the layer's (l), and z is from the slab's highest atom under the layer alone. Atoms count as bonded within 1.22 times the sum of their covalent radii plus 0.1 Å, and hollows of different stacking aren't told apart. Wavenumbers are with the slab held still, so by the reduced mass the stretch of a bond to one of its atoms is too low, by up to about half where that atom is much the lighter. The layer is held still too, so the stretch of a heavy atom's bond to one of its light atoms can be several times too low. The layer's copies are spectators, and whatever the equation names is added to them. Every structure has that same count, which stay whole on the slab but are arranged anew, and its energy is taken against the layer alone, as its own search arranged it, which needn't be the lowest way. What is added can squeeze the spectators into the rest of a small cell, which can cost more than on a wide face at this coverage. Only a metal atom that is added, bare or in a complex, may bond to spectators, and not if one of its ligands is their like. Any other bond to one counts as another species, and so as another step. Whether such a layer would form, or last at a process's temperature, isn't tested here.", "the_layer_alone_in_rev-vdW-DF2": {"copies_by_their_bonds": {"N to 1 Al (×2)": 2}}, "known_errors": ["Against 9 binding energies of H, O and small molecules on Ru, Rh and Ir, derived from measurements, the mean absolute error was 0.33 eV (29% of the mean size) in rev-vdW-DF2, 0.49 (43%) in r²SCAN+rVV10, 0.33 (29%) in optB88-vdW and 0.29 (25%) in RPBE. In rev-vdW-DF2, all of them were too strong. RPBE's error is mostly that of NH₃ and two alkanes, which it binds too weakly or not at all. In rev-vdW-DF2, 7 differences between them of over 0.2 eV (0.61 on average) were 25% off, and 100% had the right sign. So rev-vdW-DF2 missed our pass mark (0.2 eV and 25%, with differences under 50% off and 85% right in sign). Trends between faces are barely tested. No measured case had a halogen, a precursor or a large ligand, or was on Mo or a compound.", "In all 26 whole reactions that were checked against tabulated enthalpies (of metal halides, carbonyls and RuO₄), all four methods put the way from the gaseous precursor to the film too far uphill, by a mean 1.6 to 1.9 eV a molecule (47% to 57% of the mean size). Their spread doesn't show this error, and how it's shared among the steps is unknown.", "That check is of clean faces. Among spectators only two values were checked, water's binding among O on Ru and CO's barrier to burning among O on Rh (with 0.44 of a layer, against the measured 0.5), and the mean absolute error was 0.18 eV (20% of the mean size) in rev-vdW-DF2, 0.33 (37%) in r²SCAN+rVV10, 0.18 (21%) in optB88-vdW and 0.27 (30%) in RPBE. These are too few for a pass.", "A lower arrangement may exist. A fragment that is no step's reactant has seldom had such a start.", "Of 161 random states and tops on covered faces, a search twice as long from another seed found one lower by over 0.1 eV for 29 (18%), by 1.12 eV at most, and only a higher one for 25. It found one for 1 of the 2 that had none.", "In 14 random cases with no spin in the narrower cells, VASP's r²SCAN+rVV10 gave the saddles' heights over their two ends within 0.008 eV of this program's on average (1.0% of their mean size), and 0.04 eV at worst."], "search": "The learned potential PET-MAD relaxed 112 starts, and then 64 changes to the lowest. The starts brought the free molecule down onto the layer or into a hole in it, or took its poses from the clean face, so a lower form may lie behind a barrier. Another learned potential relaxed the lowest again. DFT relaxed 3 of the proposed structures.", "reaction": "Al(N(CH3)2)3(g) → Al(N(CH3)2)3*", "its_energy_eV": {"covered": {"rev-vdW-DF2": -2.61, "r²SCAN+rVV10": -2.88, "optB88-vdW": -2.84, "RPBE": -0.11, "range": "2.77 eV, 131% of their mean size (0.27 eV without RPBE)", "signs": "agree"}, "clean": {"rev-vdW-DF2": -2.69, "r²SCAN+rVV10": -2.92, "optB88-vdW": -2.8, "RPBE": -1.07}}, "rise_from_the_clean_face_eV": {"rev-vdW-DF2": 0.08, "r²SCAN+rVV10": 0.04, "optB88-vdW": -0.04, "RPBE": 0.97, "range": "1.01 eV, 358% of their mean size (0.12 eV without RPBE)", "signs": "differ"}, "entrance": "PET-MAD pressed the molecule through the layer onto the slab and lifted it off in several ways, and DFT relaxed only the highest point of the lowest one or two, with the height of its centre held and springs that keep its bonds from stretching far, which can raise it. A point whose layer then moved by over 0.8 Å is passed over, so the easiest way in may be lower. It lay 6.5 Å from the slab, and at -0.22 eV against the free molecule in rev-vdW-DF2. So no clear barrier over the gas was seen, but the potential may hide one further in. The layer moved by up to 0.3 Å in that relaxation, so a point further in may lie higher.", "in_rev-vdW-DF2": {"bonded": "Al to 3 Al; N to 1 Al (×2)", "bonded_on_the_clean_face": "Al to 3 Al; N to 1 Al (×2)", "bonds_to_the_slab_Å": {"Al1–Al(s)": [2.66, 2.93, 3.12], "N6–Al(s)": [2.0], "N24–Al(s)": [2.06]}, "own_bonds_Å": {"Al1–N6": 1.98, "C2–N6": 1.48, "N6–C7": 1.48, "Al1–N15": 1.83, "C11–N15": 1.44, "N15–C16": 1.45, "Al1–N24": 1.96, "C20–N24": 1.49, "N24–C25": 1.48}, "bader_charge_e": "not given, as its basins were doubtful", "work_function_eV": {"the_layer_alone": 2.96, "with_it": 2.82}, "to_the_nearest_spectators_Å": ["H12–H(l) 2.22", "H4–H(l) 2.36"], "structure_Å": "Al1 0.00 0.00 2.00; C2 -1.23 2.46 2.46; H3 -0.27 2.81 2.04; H4 -1.99 3.22 2.20; H5 -1.14 2.40 3.55; N6 -1.61 1.15 1.89; C7 -2.84 0.72 2.57; H8 -2.64 0.46 3.63; H9 -3.29 -0.15 2.07; H10 -3.59 1.53 2.55; C11 1.66 1.51 3.77; H12 2.55 1.27 4.39; H13 1.14 2.35 4.29; H14 2.02 1.88 2.80; N15 0.81 0.36 3.60; C16 0.39 -0.16 4.89; H17 -0.14 0.60 5.50; H18 1.26 -0.49 5.50; H19 -0.28 -1.02 4.78; C20 0.64 -2.67 2.42; H21 1.57 -2.30 1.95; H22 0.75 -2.58 3.52; H23 0.52 -3.74 2.16; N24 -0.53 -1.88 1.94; C25 -1.72 -2.39 2.65; H26 -1.71 -2.12 3.72; H27 -2.64 -2.00 2.19; H28 -1.77 -3.49 2.57; Al(s) -1.64 1.18 -0.12; Al(s) 1.27 0.23 -0.32; Al(s) -0.78 -2.18 -0.09; H(l) 4.49 0.20 4.51; H(l) -2.27 4.99 3.74"}, "notes_on_the_results": {"doubts": ["Al(N(CH3)2)3*, with the layer, moves an atom of the slab by about 0.77 Å, so it doesn't simply lie on the face as that was cut."]}, "run_times": ["a search for a fragment's layers with the learned potential PET-MAD (245 atoms): 4,345 s on 16 vCPUs (AMD EPYC).", "anneals by molecular dynamics, and relaxations with a learned potential, and not DFT (164 atoms): 120 s on one shared H100.", "relaxations with a learned potential, and not DFT, 2 runs (164 to 192 atoms): 2 s each on one shared H100.", "rev-vdW-DF2 relaxation of a slab in our DFT code, 8 runs (164 to 192 atoms): 215 to 684 s each on 16 vCPUs (AMD EPYC, Intel Xeon).", "rev-vdW-DF2 single point on a slab in our DFT code, with a search for lower electronic states, 6 runs (164 to 192 atoms): 42 to 797 s each on 16 vCPUs (AMD EPYC, Intel Xeon).", "a search for a fragment's poses with the learned potential PET-MAD (138 atoms): 2,027 s on 16 vCPUs (AMD EPYC).", "a search for a fragment's poses among spectators with the learned potential PET-MAD (192 atoms): 5,428 s on 16 vCPUs (AMD EPYC).", "r²SCAN+rVV10 single point on a slab in our DFT code, with a search for lower electronic states, 4 runs (164 to 192 atoms): 219 to 696 s each on 16 vCPUs (AMD EPYC, Intel Xeon).", "optB88-vdW single point on a slab in our DFT code, with a search for lower electronic states, 4 runs (164 to 192 atoms): 99 to 325 s each on 16 vCPUs (AMD EPYC, Intel Xeon).", "RPBE single point on a slab in our DFT code, with a search for lower electronic states, 4 runs (164 to 192 atoms): 65 to 384 s each on 16 vCPUs (AMD EPYC, Intel Xeon).", "rev-vdW-DF2 force constants of an adsorbate by finite differences in our DFT code, 5 runs (192 atoms): 893 to 2,361 s each on 16 vCPUs (AMD EPYC, Intel Xeon).", "rev-vdW-DF2 relaxation with a molecule's height held in our DFT code, with the learned potential PET-MAD choosing the steps, 2 runs (192 atoms): 554 to 956 s each on 16 vCPUs (Intel Xeon).", "a run of our DFT code that needed more memory (192 atoms): 875 s on 16 vCPUs (Intel Xeon).", "rev-vdW-DF2 single point on a slab in our DFT code, with a search for lower electronic states (192 atoms): 401 s on 32 vCPUs (Intel Xeon)."]}